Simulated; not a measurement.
{"defect": "Zn in place of Si", "place": "1.0 Å into the amorphous SiO₂ from interface 1, amorphous InGaZnO₄ under amorphous SiO₂", "stack": "amorphous SiO₂ on amorphous InGaZnO₄", "series": ["Zn on the Si site of amorphous SiO₂ in a stack of amorphous SiO₂ on amorphous InGaZnO₄, by its depth at interface 1, amorphous InGaZnO₄ under amorphous SiO₂"], "model": "The clean cell has 245 atoms and is 11.0 × 11.0 Å in the plane. It repeats 14 Å of amorphous InGaZnO₄ and 12 Å of amorphous SiO₂, with no vacuum. The periodic stack has 14 Å of amorphous InGaZnO₄ and 12 Å of amorphous SiO₂, with two abrupt interfaces and no hydrogen. Both glasses were melted and quenched together, with walls to keep their cations from mixing, on the learned potential NEP89, and then annealed on the learned potential PET-MAD, while a restraint kept the layers from polarising along the normal. This one was chosen from 8 that r²SCAN relaxed, by their energies, gaps, built-in fields and odd coordinations. r²SCAN aged it by keeping whichever of 644 local disturbances lowered it, and relaxed its atoms and its period at a fixed area. The disorder of so small a cell leaves a built-in field of about 0.6 V/nm in the amorphous SiO₂, in r²SCAN. It is one model of many possible local structures.", "method": "Plane-wave PAW DFT in our DFT code, with waves that fade out about a cutoff of 510 eV and end at 561, the one k-point (¼, ¼, ¼) and 0.01 eV of Gaussian smearing. The meta-GGA r²SCAN and the screened hybrid HSE06 each relaxed all the atoms, at a fixed lattice. The learned potential PET-MAD, which knows no charge, relaxed 52 starts near this site and proposed 21 forms. Rough neutral single points, and then the relaxed states' orbitals, suggested which charges could be stable with the Fermi level between about -0.5 and 4.2 eV on HSE06's scale below. No charge past ±4 was tried, nor past ±2 in a cell that differs from the clean one only by an O atom or an added H. r²SCAN relaxed the likeliest forms, and some that were built by rule, with the charge +4, +3, +2, +1, 0, −1 or −2. In each charge that it held, it also relaxed any new form among the lowest two that another learned potential found from those forms and 32 or more distortions. That search had two rounds, whose starts and forms are counted together, repeats included. The second had more and other distortions, and handed up to twice as many forms to r²SCAN. HSE06 relaxed the lowest of them and further starts, with the charge +3, +2, +1, 0, −1 or −2. Each charge's lowest state was then solved again, in every functional, with a free spin and a search for lower electronic states. A charge counts only if it stays at the defect. Its periodic images are removed by this study's own solution of Komsa and Pasquarello's model, with a Gaussian charge and a fitted dipole between layers of calculated permittivity, lined up at the far atoms. As a check, HSE06 relaxed each state again in a cell of twice the area, without that search. A layer's band edges are calculated apart, in the same functional on a k-mesh, and lined up by the potential at its inner atoms. They are the bulk material's, and lack a thin layer's confinement, though a monolayer's are those of the lone sheet. A crystal's have r²SCAN's shift from spin–orbit coupling, which nothing else has, and a glass's lie in the tails of its bands. No energy has vibrations or temperature.", "known_errors": "Against 10 measured levels of dangling bonds at Si and SiC under SiO₂, HSE06 was 0.58 eV off on average (28% of the gap). That failed our check, as it did no better between like cases than predicting no change. On Si its +1/0 levels were on average 0.31 eV too low (28%), and its 0/−1 levels 0.13 eV too high (12%). On SiC those of a C adatom over a second-layer C, which may not be the measured centre, were 2.01 eV too high (62%). Against 46 measured levels of main-group defects in bulk crystals, placed in the middle of such stacks' channels, HSE06 gave a value for 43, and was 0.13 eV off on average (7% of the gap). That missed our marks, but beat predicting no change between like cases. Against 24 measured levels of transition metals placed likewise, HSE06 was 0.18 eV off on average (13% of the gap). That passed our check. Against 9 measured levels in insulators, which are less surely assigned, HSE06 gave a value for 7, and was 0.54 eV off on average (8% of the insulator's calculated gap), mostly too low. That missed our marks, but beat predicting no change between like cases. Against 36 measured valence offsets at insulators, HSE06 was 0.73 eV off on average (36% of their size), mostly too low. That missed our marks, but beat predicting no change between like cases. HSE06's isotropic hyperfine couplings were a median of 22% from 9 measured ones. That missed our marks, but beat predicting no change between like cases. This stack's HSE06 barrier for holes from amorphous InGaZnO₄ into amorphous SiO₂, as a mean over its interfaces, is 0.81 eV (51%) under one laboratory's measurement. A 4×4 k-mesh moved r²SCAN's formation energies of seven defects by up to 0.03 eV (about 1%) in a stack on Si that is 12 Å wide, and a Si vacancy's by 0.18 eV (about 5%) in one of 11 Å. The search for forms had one round unless the method says two, and it can miss a lower one, above all in a glass. After one round, a harder search put some charge over 0.1 eV lower in r²SCAN in 18 of 70 random defects, by 0.55 eV on average (19% of those formation energies) and up to 1.3. After two, a third round did so in 8 of 50 others, by 0.47 eV on average (23% of those formation energies) and up to 1.0. A state with fewer than two unpaired electrons had our DFT code's light search for lower electronic states, and its standard one lowered none of 180 such states. In 139 defects, VASP's r²SCAN levels on the same structures differed by 0.02 eV on average (0.8% of the first layer's HSE06 gap).", "notes": ["In HSE06 these atoms have left their sites in the clean stack, by up to 1.7 Å: in charge +2, In28 and O207; in charge +1, O207. The energies and levels of such a charge include that rearrangement.", "In charge +2 the atoms ended in different forms in HSE06 and r²SCAN, so part of their difference is one of structure.", "In HSE06's charge +2 and +1 the stack's own anions have bonded to each other (O196–O207), which takes two holes. A level that makes such a bond may be the stack's own, and the search reaches it beside only some defects.", "In HSE06's charge +2, +1, 0 and −2 the atoms that have moved or rebonded reach nearly or right across the cell, so that form may need its own periodic images. ", "The defect may have further levels in its own layer's wider gap, since a charge whose orbital lies in the bands of amorphous InGaZnO₄ can't be kept on it here.", "At a level outside the gap of amorphous InGaZnO₄, one of the two charges would in time give its carrier to those bands. It stays at the defect here, since this thin cell's gap is wider or its own atoms hold it."], "conventions": "Edges, levels and orbitals count from each functional's own valence edge of amorphous InGaZnO₄, where that layer comes nearest to the defect. A formation energy has the Fermi level there, and exchanges atoms with hcp Zn and Si. A solid element has its r²SCAN structure, a dense k-mesh, and no spin unless it's Cr, Mn, Fe, Co or Ni. A hybrid's energy for a metal is a doubtful zero, as the program often warned there of an unstable state, and its search lowered Co and Ni by 0.1 to 0.3 eV an atom. Atoms keep their numbers in the clean stack. The near atoms' places count from the defect's centre, with z across the layers. Each is at its periodic image nearest that, so a bond may cross the cell's edge. An IAO charge is an atom's charge in our DFT code's intrinsic atomic orbitals. A distortion includes any shift of whole layers against each other, which so small a cell can exaggerate.", "the_site_in_the_clean_stack_in_HSE06": {"atoms": [{"atom": "Si151", "bonds_angstrom": ["O 1.612", "O 1.624", "O 1.625", "O 1.635"], "bond_angles_degrees": [106.1, 107.2, 108.0, 109.7, 111.8, 113.8], "iao_charge": 1.76}]}, "band_edges_eV": {"HSE06": {"amorphous InGaZnO₄": {"valence": 0.0, "conduction": 2.62}, "amorphous SiO₂": {"valence": -0.45, "conduction": 7.03}}, "HISS": {"amorphous InGaZnO₄": {"valence": 0.0, "conduction": 3.55}, "amorphous SiO₂": {"valence": -0.58, "conduction": 7.96}}, "TASK": {"amorphous InGaZnO₄": {"valence": 0.0, "conduction": 2.47}, "amorphous SiO₂": {"valence": -0.65, "conduction": 7.85}}, "r²SCAN": {"amorphous InGaZnO₄": {"valence": 0.0, "conduction": 1.51}, "amorphous SiO₂": {"valence": -0.46, "conduction": 5.9}}}, "lowest held charges as the Fermi level rises through the gap of amorphous InGaZnO₄": {"HSE06": ["+2", "+1", "−2"], "HISS": ["+2", "+1", "−2"], "TASK": ["+2", "+1", "−2"], "r²SCAN": ["+2", "+1", "−2"]}, "charge_transition_levels": [{"charges": "+2/+1", "eV": {"HSE06": 1.09, "HISS": 1.48, "TASK": 0.48, "r²SCAN": 0.14}, "against amorphous InGaZnO₄": {"in the gap": ["HSE06", "HISS", "TASK", "r²SCAN"]}, "in_HSE06": {"both_charges_can_be_the_lowest": true, "mass_weighted_distortion_angstrom_root_u": 11.5, "note": "The two charges differ in their bonds, so the distortion and any relaxation energy include that rebonding, which may have a barrier.", "from the edges of amorphous InGaZnO₄, eV": {"over_valence": 1.09, "under_conduction": 1.53}, "from the edges of amorphous SiO₂, eV": {"over_valence": 1.54, "under_conduction": 5.93}}}, {"charges": "+1/0", "eV": {"HSE06": 2.99, "HISS": 3.48, "TASK": 1.46, "r²SCAN": 1.17}, "against amorphous InGaZnO₄": {"over the conduction edge": ["HSE06"], "in the gap": ["HISS", "TASK", "r²SCAN"]}, "in_HSE06": {"both_charges_can_be_the_lowest": false, "mass_weighted_distortion_angstrom_root_u": 17.5, "note": "The two charges differ in their bonds, so the distortion and any relaxation energy include that rebonding, which may have a barrier.", "from the edges of amorphous InGaZnO₄, eV": {"over_valence": 2.99, "under_conduction": -0.36}, "from the edges of amorphous SiO₂, eV": {"over_valence": 3.43, "under_conduction": 4.04}}}, {"charges": "+1/−2", "eV": {"HSE06": 1.6, "HISS": 2.07, "TASK": 0.51, "r²SCAN": 0.65}, "against amorphous InGaZnO₄": {"in the gap": ["HSE06", "HISS", "TASK", "r²SCAN"]}, "in_HSE06": {"both_charges_can_be_the_lowest": true, "mass_weighted_distortion_angstrom_root_u": 21.3, "note": "The two charges differ in their bonds, so the distortion and any relaxation energy include that rebonding, which may have a barrier.", "from the edges of amorphous InGaZnO₄, eV": {"over_valence": 1.6, "under_conduction": 1.02}, "from the edges of amorphous SiO₂, eV": {"over_valence": 2.05, "under_conduction": 5.42}}}, {"charges": "0/−1", "eV": {"HSE06": 0.63, "HISS": 1.03, "TASK": -0.23, "r²SCAN": 0.22}, "against amorphous InGaZnO₄": {"in the gap": ["HSE06", "HISS", "r²SCAN"], "under the valence edge": ["TASK"]}, "in_HSE06": {"both_charges_can_be_the_lowest": false, "mass_weighted_distortion_angstrom_root_u": 6.4, "note": "The two charges differ in their bonds, so the distortion and any relaxation energy include that rebonding, which may have a barrier.", "from the edges of amorphous InGaZnO₄, eV": {"over_valence": 0.63, "under_conduction": 2.0}, "from the edges of amorphous SiO₂, eV": {"over_valence": 1.07, "under_conduction": 6.4}, "at the fixed atoms of charge 0": {"vertical_level_eV": 1.99, "relaxation_energy_eV": 1.37}}}, {"charges": "−1/−2", "eV": {"HSE06": 1.2, "HISS": 1.69, "TASK": 0.3, "r²SCAN": 0.54}, "against amorphous InGaZnO₄": {"in the gap": ["HSE06", "HISS", "TASK", "r²SCAN"]}, "in_HSE06": {"both_charges_can_be_the_lowest": false, "mass_weighted_distortion_angstrom_root_u": 10.0, "note": "The two charges differ in their bonds, so the distortion and any relaxation energy include that rebonding, which may have a barrier.", "from the edges of amorphous InGaZnO₄, eV": {"over_valence": 1.2, "under_conduction": 1.43}, "from the edges of amorphous SiO₂, eV": {"over_valence": 1.64, "under_conduction": 5.83}, "at the fixed atoms of charge −1": {"vertical_level_eV": 2.92, "relaxation_energy_eV": 1.73}}}], "U = E(q+1) + E(q−1) − 2E(q), in eV, by q": {"+1": {"HSE06": 1.9, "HISS": 2.0, "TASK": 0.98, "r²SCAN": 1.04}, "0": {"HSE06": -2.36, "HISS": -2.45, "TASK": -1.68, "r²SCAN": -0.95}, "−1": {"HSE06": 0.57, "HISS": 0.66, "TASK": 0.53, "r²SCAN": 0.32}}, "charge_states": [{"charge": "+2", "formation_energy_eV": {"HSE06": 5.27, "HISS": 4.85, "r²SCAN": 7.3}, "in_HSE06": {"net_spin_moment_mu_B": 2, "atoms": [{"atom": "Zn246", "bonds_angstrom": {"O230": 1.779, "O244": 1.905, "O184": 1.946}, "bond_angles_degrees": [91.0, 122.3, 140.3], "iao_charge": 1.5}, {"atom": "O196", "bonds_angstrom": {"O207": 1.189}, "iao_charge": 0.08, "iao_charge_in_the_clean_stack": -0.86}, {"atom": "O207", "bonds_angstrom": {"O196": 1.189}, "iao_charge": 0.02, "iao_charge_in_the_clean_stack": -1.0}, {"atom": "Ga18", "bonds_angstrom": {"O70": 1.81, "O83": 1.819, "O64": 1.914, "O188": 1.92}, "bond_angles_degrees": [91.6, 93.9, 98.4, 106.9, 112.5, 149.7], "iao_charge": 1.04, "iao_charge_in_the_clean_stack": 1.05}, {"atom": "In26", "bonds_angstrom": {"O226": 2.016, "O220": 2.066, "O79": 2.169, "O202": 2.178, "O136": 2.314}, "iao_charge": 1.24, "iao_charge_in_the_clean_stack": 1.23}, {"atom": "In28", "bonds_angstrom": {"O131": 1.951, "O223": 2.061, "O127": 2.122, "O136": 2.225}, "bond_angles_degrees": [71.8, 99.1, 106.3, 107.6, 124.9, 127.4], "iao_charge": 1.31, "iao_charge_in_the_clean_stack": 1.3}, {"atom": "In30", "bonds_angstrom": {"O107": 1.971, "O127": 2.127, "O184": 2.142, "O244": 2.178, "O123": 2.19}, "iao_charge": 1.3, "iao_charge_in_the_clean_stack": 1.3}, {"atom": "O176", "bonds_angstrom": {"Si147": 1.601, "Ga11": 1.892}, "bond_angles_degrees": [124.2], "iao_charge": -0.9, "iao_charge_in_the_clean_stack": -0.86}], "new_bonds_angstrom": {"Ga9–O231": 2.11, "Ga18–O188": 1.92, "In26–O202": 2.18, "In28–O127": 2.12, "In30–O184": 2.14, "In30–O244": 2.18, "In37–O130": 2.14, "Zn49–O61": 2.06, "Zn53–O123": 2.18, "Zn54–O108": 2.29, "O184–Zn246": 1.95, "O196–O207": 1.19, "O230–Zn246": 1.78, "O244–Zn246": 1.9}, "broken_bonds_angstrom": {"Ga18–O196": 2.71, "In26–O196": 3.15, "In28–O196": 3.38, "In28–O207": 2.78, "In30–O176": 3.51, "In30–O202": 3.34, "In36–O130": 2.66, "In37–O188": 2.54, "Zn49–O226": 2.37, "Zn53–O207": 2.87, "Zn54–O61": 2.83}, "largest_move_of_a_host_atom_angstrom": {"within 5 Å": 1.67, "beyond": 0.71}, "hirshfeld_spins": {"O196": 0.98, "O207": 0.92}, "hyperfine_couplings_MHz": [{"atom": "O196", "isotope": "O-17", "isotropic": -42.9, "principal_values": [-97.0, -86.1, 54.3]}, {"atom": "O207", "isotope": "O-17", "isotropic": -39.1, "principal_values": [-91.0, -77.4, 51.0]}, {"atom": "In28", "isotope": "In-115", "isotropic": -10.4, "principal_values": [-11.5, -11.3, -8.2]}, {"atom": "Ga18", "isotope": "Ga-69", "isotropic": -7.3, "principal_values": [-8.4, -7.8, -5.6]}], "included_correction_for_periodic_images_eV": 0.23, "near_atoms_angstrom": {"Zn246": [-0.27, -0.13, 0.25], "O244": [-0.68, 1.71, 0.52], "O230": [0.63, -1.09, 1.46], "O184": [-1.73, -0.31, -1.02], "O207": [2.22, -0.23, -1.34], "O64": [0.16, -2.32, -1.49], "Zn53": [0.39, 1.72, -2.37], "In30": [-2.65, 1.51, -0.38], "Si175": [-0.01, -2.49, 1.84], "Si174": [0.14, 3.09, 0.38], "Zn52": [-1.8, -2.29, -1.13], "O83": [0.14, 0.09, -3.29], "O179": [-1.66, -2.41, 1.72], "O243": [0.73, 3.14, -1.13], "O196": [2.47, -0.75, -2.38], "O123": [-1.76, 2.11, -2.29], "O131": [3.4, -0.29, 1.35], "Ga18": [0.12, -1.73, -3.32], "O127": [-4.35, 0.24, -0.23], "O107": [-3.31, 3.02, 0.71], "In28": [4.55, 0.49, -0.02], "O223": [4.02, 2.05, -1.26], "O188": [-1.65, -1.76, -4.05], "O202": [-4.03, -0.35, -2.79], "O136": [4.91, -1.08, -1.56], "O70": [0.61, -3.29, -4.1], "Si147": [4.65, 3.56, -0.88], "O226": [4.52, 0.7, -4.39], "O176": [-5.0, 3.74, -1.73], "In26": [5.23, -1.11, -3.85], "O220": [4.33, -2.97, -4.05], "O79": [-4.28, -1.75, -5.29], "Ga11": [-4.94, 4.41, -3.5]}}, "higher_forms_without_the_electronic_search": {"r²SCAN": [{"eV_higher": 0.88, "net_spin_moment_mu_B": 0, "new_bonds_angstrom": {"Ga9–O231": 2.13, "Ga18–O188": 1.98, "In26–O202": 2.2, "In28–O127": 2.21, "In30–O184": 2.11, "In30–O244": 2.19, "Zn49–O61": 2.04, "Zn49–O224": 2.25, "Zn53–O123": 2.21, "Zn54–O108": 2.17, "O184–Zn246": 1.98, "O196–O207": 1.26, "O230–Zn246": 1.81, "O244–Zn246": 1.95}, "broken_bonds_angstrom": {"Ga18–O196": 2.42, "Ga20–O242": 2.67, "In26–O196": 3.34, "In28–O196": 3.19, "In30–O176": 3.65, "In30–O202": 3.38, "Zn49–O226": 3.08, "Zn53–O207": 2.87, "Zn54–O61": 2.95}}, {"eV_higher": 2.09, "net_spin_moment_mu_B": 0, "new_bonds_angstrom": {"Ga9–O231": 2.29, "Ga18–O207": 1.89, "In26–O202": 2.26, "In37–O130": 2.15, "Zn41–O196": 2.25, "Zn49–O61": 2.02, "Zn52–O70": 2.06, "Zn53–O123": 2.27, "Zn54–O108": 2.22, "Zn56–O243": 2.21, "O64–O184": 1.28, "O64–Zn246": 2.28, "O70–Si165": 1.67, "O207–Zn246": 2.01, "O230–Zn246": 1.78, "O244–Zn246": 1.82}, "broken_bonds_angstrom": {"Ga18–O64": 3.58, "In30–O202": 3.41, "In34–O103": 2.83, "In36–O130": 3.27, "In37–O70": 3.55, "Zn49–O178": 3.01, "Zn50–O70": 4.03, "Zn52–O184": 2.62, "Zn54–O61": 2.7, "Zn56–O105": 2.68, "O64–Si165": 3.96}}]}}, {"charge": "+1", "formation_energy_eV": {"HSE06": 6.37, "HISS": 6.33, "r²SCAN": 7.44}, "in_HSE06": {"net_spin_moment_mu_B": 1, "atoms": [{"atom": "Zn246", "bonds_angstrom": {"O230": 1.784, "O244": 1.889, "O184": 1.936}, "bond_angles_degrees": [90.7, 123.1, 143.2], "iao_charge": 1.5}, {"atom": "O196", "bonds_angstrom": {"O207": 1.301, "Ga18": 2.195}, "bond_angles_degrees": [110.7], "iao_charge": -0.15, "iao_charge_in_the_clean_stack": -0.86}, {"atom": "O207", "bonds_angstrom": {"O196": 1.301, "Zn53": 2.179, "In28": 2.335}, "bond_angles_degrees": [113.6, 119.5, 124.5], "iao_charge": -0.35, "iao_charge_in_the_clean_stack": -1.0}, {"atom": "In26", "bonds_angstrom": {"O226": 2.02, "O220": 2.054, "O79": 2.204, "O202": 2.206, "O136": 2.232}, "iao_charge": 1.24, "iao_charge_in_the_clean_stack": 1.23}, {"atom": "In28", "bonds_angstrom": {"O131": 1.951, "O223": 2.065, "O136": 2.119, "O127": 2.25, "O207": 2.335}, "iao_charge": 1.32, "iao_charge_in_the_clean_stack": 1.3}, {"atom": "In30", "bonds_angstrom": {"O107": 1.971, "O123": 2.124, "O127": 2.148, "O184": 2.166, "O244": 2.25}, "iao_charge": 1.3, "iao_charge_in_the_clean_stack": 1.3}, {"atom": "O176", "bonds_angstrom": {"Si147": 1.611, "Ga11": 1.889}, "bond_angles_degrees": [126.2], "iao_charge": -0.89, "iao_charge_in_the_clean_stack": -0.86}, {"atom": "O202", "bonds_angstrom": {"Si157": 1.617, "In25": 2.128, "In26": 2.206}, "bond_angles_degrees": [95.1, 120.2, 142.3], "iao_charge": -0.89, "iao_charge_in_the_clean_stack": -0.91}], "new_bonds_angstrom": {"Ga9–O231": 2.11, "Ga18–O188": 2.05, "In26–O202": 2.21, "In28–O127": 2.25, "In30–O184": 2.17, "In30–O244": 2.25, "In37–O130": 2.21, "Zn49–O61": 2.22, "O184–Zn246": 1.94, "O196–O207": 1.3, "O230–Zn246": 1.78, "O244–Zn246": 1.89}, "broken_bonds_angstrom": {"In26–O196": 3.04, "In28–O196": 3.18, "In30–O176": 3.35, "In30–O202": 3.33}, "largest_move_of_a_host_atom_angstrom": {"within 5 Å": 1.67, "beyond": 0.64}, "hirshfeld_spins": {"O196": 0.56, "O207": 0.39}, "hyperfine_couplings_MHz": [{"atom": "O196", "isotope": "O-17", "isotropic": -53.4, "principal_values": [-259.3, 47.1, 51.9]}, {"atom": "O207", "isotope": "O-17", "isotropic": -42.4, "principal_values": [-187.5, 27.6, 32.7]}, {"atom": "In28", "isotope": "In-115", "isotropic": -26.9, "principal_values": [-28.0, -27.1, -25.6]}, {"atom": "Ga18", "isotope": "Ga-69", "isotropic": -12.0, "principal_values": [-13.0, -12.1, -10.9]}], "localised_orbitals": [{"eV": -0.21, "spin": "down", "filling": 1.0, "share_on_the_near_atoms": 0.43, "largest_shares": {"O196": 0.32, "O207": 0.27, "O83": 0.06}}], "included_correction_for_periodic_images_eV": 0.05, "near_atoms_angstrom": {"Zn246": [-0.45, -0.11, 0.31], "O230": [0.56, -1.03, 1.46], "O244": [-0.84, 1.73, 0.52], "O184": [-1.86, -0.28, -1.0], "O64": [0.16, -2.28, -1.47], "Zn53": [0.85, 1.5, -2.24], "O207": [2.34, -0.04, -1.86], "Si174": [0.05, 3.05, 0.35], "Si175": [-0.02, -2.46, 1.85], "Zn52": [-1.81, -2.24, -1.28], "In30": [-2.88, 1.54, -0.41], "O83": [0.03, 0.21, -3.3], "O243": [0.68, 3.07, -1.16], "O179": [-1.67, -2.43, 1.77], "Ga18": [0.32, -1.6, -3.27], "O131": [3.41, -0.21, 1.33], "O196": [2.36, -0.98, -2.76], "In25": [-2.07, 0.28, -3.16], "O123": [-2.11, 2.19, -2.27], "In28": [4.16, 0.21, -0.42], "O107": [-3.36, 3.05, 0.76], "O127": [-4.59, 0.24, -0.33], "O223": [3.98, 2.06, -1.31], "Si157": [-4.51, -0.99, -1.41], "O202": [-4.06, -0.4, -2.85], "O136": [4.9, -1.3, -1.71], "Si147": [4.63, 3.55, -0.89], "O226": [4.56, 0.71, -4.44], "O176": [-5.02, 3.72, -1.76], "In26": [5.16, -1.15, -3.92], "O220": [4.34, -3.02, -4.14], "O79": [-4.24, -1.75, -5.32], "Ga11": [-4.91, 4.43, -3.51]}}, "higher_forms_without_the_electronic_search": {"r²SCAN": [{"eV_higher": 1.28, "net_spin_moment_mu_B": 1, "new_bonds_angstrom": {"Ga9–O231": 2.18, "In26–O202": 2.24, "In30–O184": 2.18, "In30–O244": 2.16, "Zn49–O61": 2.13, "Zn53–O123": 2.2, "Zn54–O108": 2.29, "O184–Zn246": 2.02, "O207–Zn246": 1.91, "O230–Zn246": 1.82, "O244–Zn246": 1.97}, "broken_bonds_angstrom": {"In26–O196": 2.63, "In30–O176": 3.55, "In30–O202": 3.37, "Zn54–O61": 2.77}}]}}, {"charge": "0", "formation_energy_eV": {"HSE06": 9.35, "HISS": 9.8, "r²SCAN": 8.61}, "in_HSE06": {"net_spin_moment_mu_B": 2, "atoms": [{"atom": "Zn246", "bonds_angstrom": {"O207": 1.896, "O230": 1.935, "O184": 1.96, "O244": 1.971}, "bond_angles_degrees": [88.3, 105.1, 106.0, 113.2, 114.7, 123.7], "iao_charge": 1.55}, {"atom": "O230", "bonds_angstrom": {"Si175": 1.686, "Zn246": 1.935}, "bond_angles_degrees": [126.3], "iao_charge": -0.59, "iao_charge_in_the_clean_stack": -0.92}, {"atom": "O196", "bonds_angstrom": {"Ga18": 1.855, "In28": 2.342}, "bond_angles_degrees": [121.5], "iao_charge": -0.6, "iao_charge_in_the_clean_stack": -0.86}, {"atom": "O207", "bonds_angstrom": {"Zn246": 1.896, "Zn53": 1.941, "In28": 2.041}, "bond_angles_degrees": [97.9, 129.7, 130.9], "iao_charge": -1.01, "iao_charge_in_the_clean_stack": -1.0}, {"atom": "In26", "bonds_angstrom": {"O226": 2.035, "O220": 2.075, "O136": 2.196, "O79": 2.202, "O202": 2.219}, "iao_charge": 1.24, "iao_charge_in_the_clean_stack": 1.23}, {"atom": "In30", "bonds_angstrom": {"O107": 1.995, "O127": 2.049, "O123": 2.172, "O244": 2.191, "O184": 2.194}, "iao_charge": 1.29, "iao_charge_in_the_clean_stack": 1.3}, {"atom": "O176", "bonds_angstrom": {"Si147": 1.609, "Ga11": 1.874}, "bond_angles_degrees": [128.6], "iao_charge": -0.89, "iao_charge_in_the_clean_stack": -0.86}, {"atom": "O202", "bonds_angstrom": {"Si157": 1.635, "In25": 2.183, "In26": 2.219}, "bond_angles_degrees": [94.6, 117.9, 143.5], "iao_charge": -0.9, "iao_charge_in_the_clean_stack": -0.91}], "new_bonds_angstrom": {"In26–O202": 2.22, "In30–O184": 2.19, "In30–O244": 2.19, "Zn49–O61": 2.23, "Zn54–O108": 2.21, "O184–Zn246": 1.96, "O207–Zn246": 1.9, "O230–Zn246": 1.94, "O244–Zn246": 1.97}, "broken_bonds_angstrom": {"In26–O196": 2.64, "In30–O176": 3.55, "In30–O202": 3.32, "Zn54–O61": 2.71}, "largest_move_of_a_host_atom_angstrom": {"within 5 Å": 1.18, "beyond": 0.56}, "hirshfeld_spins": {"O230": 0.78, "O196": 0.63, "O207": 0.31}, "hyperfine_couplings_MHz": [{"atom": "O230", "isotope": "O-17", "isotropic": -24.6, "principal_values": [-153.3, 39.0, 40.5]}, {"atom": "O196", "isotope": "O-17", "isotropic": -22.8, "principal_values": [-127.8, 28.9, 30.4]}, {"atom": "O207", "isotope": "O-17", "isotropic": -35.2, "principal_values": [-87.0, -11.5, -7.1]}, {"atom": "Zn246", "isotope": "Zn-67", "isotropic": -9.2, "principal_values": [-12.4, -9.9, -5.3]}], "localised_orbitals": [{"eV": 1.07, "spin": "down", "filling": 0.0, "share_on_the_near_atoms": 0.9, "largest_shares": {"O230": 0.75}}, {"eV": 2.61, "spin": "down", "filling": 0.0, "share_on_the_near_atoms": 0.34, "largest_shares": {"O196": 0.55, "O207": 0.27}}], "included_correction_for_periodic_images_eV": -0.01, "near_atoms_angstrom": {"Zn246": [0.0, 0.0, 0.0], "O207": [1.54, 0.39, -1.03], "O230": [0.4, -0.95, 1.64], "O184": [-1.64, -0.27, -1.04], "O244": [-0.73, 1.74, 0.58], "O64": [0.3, -2.2, -1.23], "Zn53": [0.71, 1.62, -2.29], "Zn52": [-1.75, -2.17, -1.21], "In30": [-2.69, 1.53, -0.37], "Si174": [0.08, 3.12, 0.36], "Si175": [-0.05, -2.53, 2.01], "Ga18": [0.91, -1.36, -2.86], "O83": [0.08, 0.17, -3.42], "O179": [-1.65, -2.46, 1.82], "O243": [0.59, 3.24, -1.17], "In28": [3.52, 0.02, -0.68], "O131": [3.33, -0.28, 1.29], "O123": [-1.91, 2.18, -2.29], "In25": [-2.01, 0.24, -3.14], "O196": [2.64, -0.7, -2.73], "O127": [-4.29, 0.27, -0.16], "O107": [-3.33, 3.11, 0.67], "Si157": [-4.46, -0.86, -1.26], "O202": [-4.09, -0.31, -2.75], "O136": [4.95, -1.21, -1.51], "Si147": [4.6, 3.47, -0.96], "In26": [5.06, -1.09, -3.7], "O226": [4.55, 0.71, -4.5], "O176": [-5.06, 3.76, -1.79], "O220": [4.28, -2.98, -4.02], "O79": [-4.52, -1.62, -5.3], "Ga11": [-4.88, 4.46, -3.52]}}, "higher_forms_without_the_electronic_search": {"r²SCAN": [{"eV_higher": 0.31, "net_spin_moment_mu_B": 0, "new_bonds_angstrom": {"In26–O202": 2.41, "In30–O184": 2.19, "In30–O244": 2.16, "Zn49–O61": 2.18, "Zn53–O123": 2.24, "Zn54–O108": 2.19, "O184–Zn246": 2.02, "O207–Zn246": 1.87, "O230–Zn246": 1.8, "O244–Zn246": 1.96}, "broken_bonds_angstrom": {"In30–O176": 3.5, "In30–O202": 3.34, "Zn54–O61": 2.77}}, {"eV_higher": 0.63, "net_spin_moment_mu_B": 0, "new_bonds_angstrom": {"O184–Zn246": 1.95, "O207–Zn246": 1.92, "O230–Zn246": 1.81, "O244–Zn246": 1.83}}]}}, {"charge": "−1", "formation_energy_eV": {"HSE06": 9.98, "HISS": 10.84, "r²SCAN": 8.83}, "in_HSE06": {"net_spin_moment_mu_B": 1, "atoms": [{"atom": "Zn246", "bonds_angstrom": {"O230": 1.814, "O244": 1.957, "O207": 1.987, "O184": 1.996}, "bond_angles_degrees": [88.3, 95.1, 105.0, 112.8, 119.1, 129.5], "iao_charge": 1.53}, {"atom": "O207", "bonds_angstrom": {"Zn246": 1.987, "Zn53": 2.01, "In28": 2.154}, "bond_angles_degrees": [100.1, 127.9, 130.7], "iao_charge": -0.67, "iao_charge_in_the_clean_stack": -1.0}, {"atom": "In30", "bonds_angstrom": {"O107": 1.993, "O127": 2.036, "O244": 2.172, "O184": 2.188, "O123": 2.233}, "iao_charge": 1.29, "iao_charge_in_the_clean_stack": 1.3}, {"atom": "O176", "bonds_angstrom": {"Si147": 1.612, "Ga11": 1.868}, "bond_angles_degrees": [127.6], "iao_charge": -0.89, "iao_charge_in_the_clean_stack": -0.86}, {"atom": "O202", "bonds_angstrom": {"Si157": 1.63, "In25": 2.165, "In26": 2.395}, "bond_angles_degrees": [91.5, 115.1, 148.9], "iao_charge": -0.91, "iao_charge_in_the_clean_stack": -0.91}, {"atom": "Zn54", "bonds_angstrom": {"O62": 1.993, "O205": 2.008, "O224": 2.177, "O108": 2.215}, "bond_angles_degrees": [79.1, 98.6, 107.9, 108.0, 113.7, 145.4], "iao_charge": 1.51, "iao_charge_in_the_clean_stack": 1.52}, {"atom": "O61", "bonds_angstrom": {"Ga14": 1.835, "Ga11": 1.854, "Zn49": 2.219}, "bond_angles_degrees": [91.2, 125.5, 126.3], "iao_charge": -0.91, "iao_charge_in_the_clean_stack": -0.92}], "new_bonds_angstrom": {"In26–O202": 2.4, "In30–O184": 2.19, "In30–O244": 2.17, "Zn49–O61": 2.22, "Zn53–O123": 2.27, "Zn54–O108": 2.22, "O184–Zn246": 2.0, "O207–Zn246": 1.99, "O230–Zn246": 1.81, "O244–Zn246": 1.96}, "broken_bonds_angstrom": {"In30–O176": 3.47, "In30–O202": 3.34, "Zn54–O61": 2.69}, "largest_move_of_a_host_atom_angstrom": {"within 5 Å": 1.14, "beyond": 0.56}, "hirshfeld_spins": {"O207": 0.81}, "hyperfine_couplings_MHz": [{"atom": "O207", "isotope": "O-17", "isotropic": -49.2, "principal_values": [-310.9, 80.8, 82.4]}, {"atom": "O196", "isotope": "O-17", "isotropic": -6.4, "principal_values": [-31.9, 6.2, 6.4]}, {"atom": "Zn53", "isotope": "Zn-67", "isotropic": -17.5, "principal_values": [-19.1, -16.8, -16.6]}, {"atom": "Zn246", "isotope": "Zn-67", "isotropic": -14.8, "principal_values": [-18.0, -14.7, -11.6]}], "localised_orbitals": [{"eV": 2.39, "spin": "down", "filling": 0.0, "share_on_the_near_atoms": 0.88, "largest_shares": {"O207": 0.76}}], "included_correction_for_periodic_images_eV": 0.05, "near_atoms_angstrom": {"Zn246": [-0.11, 0.07, 0.28], "O207": [1.42, 0.66, -0.84], "O184": [-1.61, -0.2, -1.0], "O230": [0.41, -0.96, 1.68], "O244": [-0.79, 1.87, 0.61], "O64": [0.39, -2.12, -1.27], "Zn53": [0.44, 1.73, -2.24], "Zn52": [-1.65, -2.12, -1.09], "Si175": [-0.03, -2.45, 1.95], "In30": [-2.7, 1.59, -0.38], "Si174": [0.04, 3.23, 0.42], "Ga18": [1.05, -1.34, -2.9], "O83": [0.11, 0.17, -3.37], "In28": [3.46, -0.04, -0.78], "O179": [-1.67, -2.56, 1.79], "O243": [0.53, 3.36, -1.12], "O123": [-1.78, 2.18, -2.32], "O131": [3.45, -0.19, 1.2], "In25": [-2.0, 0.19, -3.12], "O127": [-4.29, 0.33, -0.2], "O107": [-3.33, 3.19, 0.64], "Si157": [-4.43, -0.83, -1.28], "O202": [-4.09, -0.28, -2.77], "Ga14": [-1.75, 3.48, -3.66], "Si147": [4.6, 3.43, -0.97], "In26": [4.83, -1.1, -3.63], "O176": [-5.05, 3.72, -1.8], "O61": [-3.45, 3.62, -4.33], "Zn49": [-4.74, 1.91, -4.93], "Ga11": [-4.89, 4.45, -3.51], "O224": [-3.08, 2.59, -7.22], "Zn54": [-4.32, 4.32, -6.78], "O205": [-5.27, 5.35, -5.34], "O108": [4.58, 4.12, -7.44], "O62": [-3.42, -5.36, -7.98]}}, "change of HSE06's formation energy in a cell of twice the area, eV": -0.05}, {"charge": "−2", "formation_energy_eV": {"HSE06": 11.18, "HISS": 12.53, "r²SCAN": 9.37}, "in_HSE06": {"net_spin_moment_mu_B": 0, "atoms": [{"atom": "Zn246", "bonds_angstrom": {"O230": 1.847, "O207": 1.984, "O244": 2.005, "O184": 2.032}, "bond_angles_degrees": [84.5, 106.9, 107.8, 112.6, 115.2, 125.6], "iao_charge": 1.51}, {"atom": "In28", "bonds_angstrom": {"O131": 1.976, "O207": 2.028, "O136": 2.059, "O223": 2.108}, "bond_angles_degrees": [93.8, 101.6, 110.3, 113.8, 116.9, 119.0], "iao_charge": 1.31, "iao_charge_in_the_clean_stack": 1.3}, {"atom": "O196", "bonds_angstrom": {"Ga18": 1.834, "Zn50": 2.059, "In26": 2.123}, "bond_angles_degrees": [92.5, 99.5, 155.5], "iao_charge": -0.98, "iao_charge_in_the_clean_stack": -0.86}, {"atom": "In30", "bonds_angstrom": {"O107": 2.004, "O127": 2.057, "O184": 2.16, "O123": 2.179, "O244": 2.184}, "iao_charge": 1.29, "iao_charge_in_the_clean_stack": 1.3}, {"atom": "O176", "bonds_angstrom": {"Si147": 1.603, "Ga11": 1.886}, "bond_angles_degrees": [127.1], "iao_charge": -0.9, "iao_charge_in_the_clean_stack": -0.86}, {"atom": "O202", "bonds_angstrom": {"Si157": 1.623, "In25": 2.221, "In26": 2.384}, "bond_angles_degrees": [91.4, 114.4, 148.4], "iao_charge": -0.92, "iao_charge_in_the_clean_stack": -0.91}, {"atom": "Zn50", "bonds_angstrom": {"O70": 1.946, "O196": 2.059, "O78": 2.105, "O220": 2.132, "O209": 2.225}, "iao_charge": 1.53, "iao_charge_in_the_clean_stack": 1.53}, {"atom": "O114", "bonds_angstrom": {"Ga17": 1.907, "In31": 2.083, "In24": 2.107}, "bond_angles_degrees": [97.8, 100.9, 140.9], "iao_charge": -0.87, "iao_charge_in_the_clean_stack": -0.94}], "new_bonds_angstrom": {"Ga18–O207": 2.13, "In26–O202": 2.38, "In30–O184": 2.16, "In30–O244": 2.18, "Zn49–O61": 2.18, "Zn50–O196": 2.06, "Zn54–O108": 2.12, "O184–Zn246": 2.03, "O207–Zn246": 1.98, "O230–Zn246": 1.85, "O244–Zn246": 2.01}, "broken_bonds_angstrom": {"In28–O196": 3.44, "In30–O176": 3.54, "In30–O202": 3.38, "Zn50–O114": 3.0, "Zn54–O61": 2.76}, "largest_move_of_a_host_atom_angstrom": {"within 5 Å": 1.21, "beyond": 0.75}, "included_correction_for_periodic_images_eV": 0.09, "near_atoms_angstrom": {"Zn246": [0.08, -0.05, 0.07], "O184": [-1.63, -0.27, -1.01], "O230": [0.49, -0.95, 1.63], "O244": [-0.69, 1.73, 0.57], "O207": [1.57, 0.1, -1.23], "O64": [0.27, -2.25, -1.23], "Zn53": [0.72, 1.58, -2.23], "Zn52": [-1.77, -2.16, -1.1], "In30": [-2.67, 1.49, -0.32], "Si175": [0.02, -2.42, 1.93], "Si174": [0.09, 3.11, 0.37], "Ga18": [1.02, -1.26, -2.77], "O83": [0.06, 0.2, -3.43], "O243": [0.65, 3.2, -1.15], "O179": [-1.63, -2.52, 1.77], "In28": [3.47, 0.1, -0.53], "O123": [-1.95, 2.16, -2.27], "In25": [-2.03, 0.21, -3.09], "O131": [3.48, -0.11, 1.43], "O127": [-4.34, 0.29, -0.18], "O107": [-3.3, 3.09, 0.71], "O223": [3.93, 1.99, -1.35], "O196": [2.66, -1.22, -3.6], "O70": [0.56, -2.87, -3.81], "Si157": [-4.55, -0.8, -1.32], "O202": [-4.19, -0.25, -2.8], "O136": [4.82, -1.11, -1.51], "Si147": [4.59, 3.46, -0.94], "Zn50": [2.38, -3.07, -4.46], "In26": [4.78, -1.11, -3.69], "O176": [-5.06, 3.65, -1.78], "O220": [4.46, -3.14, -3.99], "O209": [2.71, -5.14, -3.72], "O78": [1.7, -2.37, -6.32], "Ga11": [-4.89, 4.45, -3.48], "In24": [3.6, 4.85, -5.4], "In31": [3.36, -2.86, -7.57], "O114": [2.95, -4.78, -6.86], "Ga17": [3.36, 5.17, -8.4]}}, "higher_forms_without_the_electronic_search": {"r²SCAN": [{"eV_higher": 0.11, "net_spin_moment_mu_B": 0, "new_bonds_angstrom": {"Ga18–O207": 2.14, "In26–O202": 2.33, "In30–O184": 2.18, "In30–O244": 2.18, "O184–Zn246": 2.05, "O207–Zn246": 1.91, "O230–Zn246": 1.83, "O244–Zn246": 1.98}, "broken_bonds_angstrom": {"In30–O176": 3.45, "In30–O202": 3.35, "Zn50–O114": 2.71}}]}}], "to_add_to_HSE06's_formation_energies_eV": {"with Si from amorphous SiO₂ that is in equilibrium with the element O": -8.58}, "charges_tried_and_not_held": {"HSE06": {"+3": "the charge or a change of bonds went elsewhere in the stack"}, "r²SCAN": {"+4": "a hole lay in the stack's own filled states, wholly or in part", "+3": "a hole lay in the stack's own filled states, wholly or in part"}}, "agreement_of_the_functionals": {"formation_energies_of_one_sign": "5 of 5"}, "run_times": ["r²SCAN relaxation in our DFT code, 36 runs (245 atoms): 102 to 1,215 s each on 16 vCPUs (AMD EPYC, AMD EPYC 9755, Intel Xeon, Intel Xeon 6975P-C).", "search of the defect's forms with the learned potential PET-MAD, 2 runs (245 atoms): 276 to 343 s each on 16 vCPUs (AMD EPYC).", "r²SCAN single point with a search for lower states in our DFT code, 6 runs (245 atoms): 126 to 908 s each on 16 vCPUs (AMD EPYC).", "r²SCAN rough single points on the proposed forms in our DFT code, 4 runs (245 atoms): 52 to 243 s each on 16 vCPUs (AMD EPYC, Intel Xeon).", "relaxations with a learned potential, and not DFT, 9 runs (245 atoms): 8 to 21 s each on one shared H100.", "HSE06 relaxation in our DFT code (245 atoms): 22 s on one H200.", "HSE06 single point with a search for lower states in our DFT code (245 atoms): 39 s on one H200.", "HSE06 relaxation in our DFT code, 8 runs (245 atoms): 646 to 2,298 s each on 32 vCPUs (AMD EPYC, Intel Xeon).", "HSE06 relaxation in our DFT code, 2 runs (245 atoms): 361 to 2,796 s each on 16 vCPUs (AMD EPYC, Intel Xeon Platinum 8375C).", "HSE06 single point with a search for lower states in our DFT code, 11 runs (245 atoms): 36 to 243 s each on one H100.", "HISS single point with a search for lower states in our DFT code, 5 runs (245 atoms): 50 to 161 s each on one H100.", "HISS single point with a search for lower states in our DFT code (245 atoms): 61 s on one H200.", "TASK single point with a search for lower states in our DFT code, 5 runs (245 atoms): 13 to 41 s each on one H100.", "TASK single point with a search for lower states in our DFT code (245 atoms): 119 s on 16 vCPUs (AMD EPYC).", "r²SCAN relaxation in our DFT code (245 atoms): 18 s on one H100.", "HSE06 relaxation in our DFT code, 6 runs (490 atoms): 27 to 298 s each on one H100."]}